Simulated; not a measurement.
{"formula": "BaMn4Se8", "space_group": "R-3m", "property": "plasma frequency and Fermi velocity", "method": {"name": "r²SCAN+rVV10", "program": "The DFT code and BoltzTraP2 26.3.1", "known_error": "In our tests on 28 metals, its plasma frequencies missed the measured ones by 13% in the median and were mostly too high, most of all in the magnets Fe and FeSn, at 1.7 and 2.6 times the measured."}, "notes": ["BoltzTraP2 interpolated the bands from 1183 irreducible k-points. The sums over the Fermi surface are at 300 K, without spin–orbit coupling. The plasma frequency is Drude's, unscreened. All electrons are taken to have one mean free path λ, which isn't calculated. Correlations that make electrons heavier are left out.", "These are the figures of the magnetic order that is given, and can change much with that order.", "The remaining notes are on the crystal's structure and ground state.", "Without a U, r²SCAN+rVV10 can turn an insulating sulfide or selenide with moments into a metal, as r²SCAN did GaV₄S₈ in our tests, though most such metals had no gap in HSE06 either.", "r²SCAN+rVV10 can give a metal moments that are too large, or that the real one lacks, and can choose the wrong order."], "caution": "The crystal's structure or ground state is in some doubt; see the notes after the results.", "values": {"plasma_frequency_eV": 2.07, "rms_fermi_velocity_1e5_m_per_s": 2.65, "resistivity_times_mean_free_path_1e-16_ohm_m2": 33.1, "lowest_plasma_frequency_eV": 1.33, "highest_plasma_frequency_eV": 2.35, "resistivity_times_mean_free_path_along_best_axis_1e-16_ohm_m2": 26.7, "resistivity_times_mean_free_path_along_worst_axis_1e-16_ohm_m2": 63.5, "spin_polarisation_of_current_percent": 100}, "structure": {"cell": {"a": 7.259, "c": 23.353}, "sites": [["Ba", "3a", 0, 0, 0], ["Mn", "3b", 0, 0, 0.5], ["Mn", "9d", 0.5, 0, 0.5], ["Se", "6c", 0, 0, 0.2264], ["Se", "18h", 0.1658, 0.8342, 0.1059]], "relaxed_in": "r²SCAN+rVV10", "starting_structure": "a calculated one from the Alexandria database"}, "ground_state": {"method": "r²SCAN+rVV10", "program": "dft", "energy_above_hull_meV_per_atom": 74, "magnetic_order": "ferromagnetic", "kind_of_order_is_decided_in_this_method": false}, "notes_on_the_results": {"notes": ["The plasma frequency is 2.35 eV in the ab plane and 1.33 along c, with a root mean square of 2.07.", "The resistivity times λ is 26.7 × 10⁻¹⁶ Ω m² in the ab plane and 63.5 along c, with a harmonic mean of 33.1.", "The mean plasma frequency is 2.07 eV for the majority spin and 0.00 eV for the minority spin, which add in squares. In these sums the two spins have 0.63 and 0.00 states per eV and atom. With one relaxation time, the current's spin polarisation is 100%, in favour of the majority spin.", "The remaining notes are on the crystal's structure and ground state.", "The magnetic order is undecided, since the lowest states are too close to rank with confidence.", "The Mn ions lie on a symmetry axis and, by a rough count from the net moment, may have their d level partly filled. Uniform strains that split it led to no clearly lower state, but no run started from a Jahn–Teller distortion that alternates from ion to ion. So r²SCAN+rVV10 could have missed a gap that needs such a distortion, or an order of the orbitals or charges."]}, "run_times": {"this_property": ["r²SCAN+rVV10 single point with band energies, 12 runs (13 atoms, 400 k-points, spin-polarised): from 26 s (bands at 32 k-points) to 80 s (bands at 320 k-points) on 16 vCPUs (AMD EPYC), summing to 12 min.", "BoltzTraP2, band interpolation and Boltzmann transport, 5 runs (13 atoms, 12 bands): from 4 s (32 irreducible k-points) to 13 s (1,183 irreducible k-points) on 4 vCPUs (AMD EPYC), summing to 30 s.", "Together these used 3.2 vCPU-hours."]}}